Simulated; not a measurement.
{"formula": "Sc6P3Se2S", "space_group": "C2/m", "property": "vacancy", "of": {"defect": "S vacancy", "charge": 0}, "method": {"name": "r²SCAN supercell, relaxed in a fixed cell", "program": "dft", "known_error": "In 25 pure metals the vacancy's energy was 0.3 eV from the measured one on average and up to 1.1 eV off; no alloy or metallic compound was checked, and of magnetic compounds only two oxides, whose O vacancies were 0.3 and 0.9 eV too high."}, "notes": ["It is in a supercell of 48 atoms that repeats every 10.0 Å.", "In the compound the chemical potential of S is at most its element's, and wherever it is lower, the vacancy costs less by as much."], "structure": {"cell": {"a": 16.552, "b": 3.766, "c": 7.612, "beta": 104.05}, "sites": [["Sc", "4i", 0.161, 0, 0.0975], ["Sc", "4i", 0.1684, 0, 0.569], ["Sc", "4i", 0.4945, 0, 0.7545], ["P", "2a", 0, 0, 0], ["P", "4i", 0.3326, 0, 0.6653], ["Se", "4i", 0.3337, 0, 0.1664], ["S", "2c", 0, 0, 0.5]], "relaxed_in": "r²SCAN", "starting_structure": "a calculated one from the Alexandria database"}, "values": {"formation_energy_with_its_atom_put_in_its_element_eV": 4.61, "the_same_with_no_atom_moved_eV": 4.71, "element_as": "orthorhombic S₈ (space group Fddd)", "change_of_net_moment_muB": 0.0}, "ground_state": {"method": "r²SCAN", "program": "dft", "energy_above_hull_meV_per_atom": 13, "magnetic_order": "none"}, "notes_on_the_results": {"notes": ["Relaxing moves the nearest atoms: 6 Sc by 0.06 Å outwards.", "A learned potential (PET-OMat) gave DFT its first guess, and found no other low minimum by pushing the atoms around this vacancy."]}, "run_times": {"this_property": ["The learned potential PET-OMat, relaxations of a supercell with a vacancy (47 atoms, 1 defect position): 17 s on 16 vCPUs (AMD EPYC).", "r²SCAN relaxation in a fixed cell, 2 runs (3×3×3 k-mesh, 4 steps): 43 s (48 atoms) and 56 s (47 atoms) on 16 vCPUs (Intel Xeon).", "r²SCAN single point, 5 runs: from 36 s (47 atoms, 3×3×3 k-mesh) to 2.2 min (47 atoms, 180 k-points) on 16 vCPUs (Intel Xeon), summing to 6.6 min.", "r²SCAN single point (12 atoms, 108 k-points): 40 s on 4 vCPUs (Intel Xeon).", "Together these used 2.3 vCPU-hours.", "Its runs, timed or not, include those on the perfect crystal, but not any shared ones behind its element's energy."]}}